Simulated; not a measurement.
{"formula": "Y2Ag2Al", "space_group": "Immm", "property": "orbital make-up of the electronic states", "method": {"name": "r²SCAN, with Löwdin's projections of the states", "program": "our DFT code", "known_error": "In our tests on 61 crystals, our DFT code and VASP agreed within 0.05 eV on a centre and 1 point on a share nine times in ten, but another choice of orbitals often changes a share by 10 to 60% of itself, and typically moves a centre by 0.1 eV, or by 0.3 for an early metal's d and 0.7 for a metal's p."}, "notes": ["Our DFT code projects the states on free atoms' orbitals, made orthogonal by Löwdin's method, and our own script averages over energy, so counts and shares are approximate.", "A shell's centre is the mean energy of the middle 80% of its filled states, over all its element's atoms, and its marks are the means around their 10% and 90% points. Its count includes its share of the bonds, so a formally empty shell has one too.", "Energies are from the Fermi level, and states are counted down to −12 eV, or −17 for Y 4d and Al 3p. A shell may have gaps between its marks, so its centre is a mean and needn't be a level. Weight in a distant band can pull a mark far out, and the centre too.", "Densities of states are of both spins, and are converged to about 5%, except beside narrow peaks and in dips. Those at the Fermi level are averaged over about 0.1 eV, so beside a steep edge they take in its tail.", "The rest of the states lies in shells that aren't named, such as most elements' outer s, or in no orbital, as between the atoms. Most metals' empty p shells aren't projected on, so their neighbours' counts and shares take in part of that weight.", "The d shell of Y is wide enough to take in part of the neighbours' states, so its weight in the filled states and at the Fermi level can be too high."], "caution": "The crystal's structure or ground state is in some doubt; see the notes after the results.", "values": {"filled_shells": {"Y 4d": {"electrons_per_atom": 2.0, "centre_eV": -1.93, "lower_mark_eV": -5.7, "upper_mark_eV": -0.2}, "Ag 4d": {"electrons_per_atom": 9.7, "centre_eV": -5.59, "lower_mark_eV": -6.3, "upper_mark_eV": -4.8}, "Al 3p": {"electrons_per_atom": 2.8, "centre_eV": -2.21, "lower_mark_eV": -5.6, "upper_mark_eV": -0.5}}, "states_at_the_fermi_level_per_eV_per_atom": 0.7, "mean_states_per_eV_per_atom_in_ranges_from_the_fermi_level": {"−1.5 to 0 eV": 0.58, "−0.3 to 0 eV": 0.69, "0 to 0.3 eV": 0.79, "0 to 1.5 eV": 0.82}, "shares_at_the_fermi_level_percent": {"Y 4d": 65, "Al 3p": 13, "Ag 4d": 3, "the rest": 19}, "states_at_the_fermi_level_per_eV_per_atom_of_its_element": {"Y 4d": 1.14, "Ag 4d": 0.055, "Al 3p": 0.45}}, "structure": {"cell": {"a": 4.421, "b": 5.838, "c": 8.821}, "sites": [["Y", "4i", 0, 0, 0.2994], ["Ag", "4g", 0, 0.2636, 0], ["Al", "2b", 0, 0.5, 0.5]], "relaxed_in": "r²SCAN", "starting_structure": "a calculated one from the Alexandria database"}, "ground_state": {"method": "r²SCAN", "program": "our DFT code", "energy_above_hull_meV_per_atom": 59, "magnetic_order": "ferromagnetic", "kind_of_order_is_decided_in_this_method": false}, "notes_on_the_results": {"notes": ["Within 1.5 eV of the Fermi level the density of states, per eV and atom and averaged over about 0.1 eV, is highest (1.10) at +0.70 eV. It stays above half of that from −0.33 to +1.18 eV. Within 1.5 eV of the Fermi level it is lowest (0.44) at −1.45 eV.", "The remaining notes are on the crystal's structure and ground state.", "The magnetic order is undecided, since the lowest states are too close to rank with confidence. DFT often gives a metal weak moments that the real one lacks, so this one's may not be real."]}, "run_times": {"this_property": ["Our DFT code, r²SCAN single point with density of states (5 atoms, 10×10×10 k-mesh, 19×19×19 k-mesh for the density of states, spin-polarised): 95 s on 16 vCPUs (Intel Xeon)."]}}